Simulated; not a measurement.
{"formula": "YFe4Ge6", "space_group": "I-42m", "property": "altermagnetism and spin splitting", "method": {"name": "r²SCAN", "program": "dft", "known_error": "Its classing of a given order agreed with a second analysis for all 137 antiferromagnets in our tests, so it is as sure as the calculated order and structure."}, "notes": ["The remaining notes are on the crystal's structure and ground state.", "r²SCAN puts the magnetic metals Cr, Fe and Co too low in energy beside many of their compounds, so one that has been made can seem unstable, most of all where that element is among its competing phases.", "r²SCAN can give a metal moments that are too large, or that the real one lacks, and can choose the wrong order."], "caution": "The crystal's structure or ground state is in some doubt; see the notes after the results.", "values": {"is_altermagnet": false, "largest_spin_moment_within_a_sphere_μB": 1.32, "best_other_order_less_best_altermagnet_meV_per_magnetic_atom": -6.5}, "structure": {"cell": {"a": 6.237, "c": 8.692}, "sites": [["Y", "2a", 0, 0, 0], ["Fe", "8i", 0.1607, 0.1607, 0.4136], ["Ge", "4c", 0, 0.5, 0], ["Ge", "8i", 0.1857, 0.1857, 0.7018]], "relaxed_in": "r²SCAN", "starting_structure": "a calculated one from the Open Quantum Materials Database"}, "ground_state": {"method": "r²SCAN", "program": "dft", "energy_above_hull_meV_per_atom": 108, "magnetic_order": "antiferromagnetic"}, "notes_on_the_results": {"notes": ["In the calculated order, spins are parallel out to 2.84 Å, and opposed in half of the Fe–Fe pairs at 4.37 Å and in all at 4.49 Å. The real crystal's pattern can be another.", "It isn't an altermagnet, since a translation takes one spin's atoms to the other's, which makes the two spins' bands the same at every k-point. Of the orders that were searched, the best altermagnet lies 6.5 meV per Fe higher.", "The remaining notes are on the crystal's structure and ground state.", "In its magnetic order, a distortion shifts atoms by up to 0.07 Å, which is averaged out in the structure that is given."]}}